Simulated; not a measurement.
{"formula": "Sr2Pt6SnSi", "space_group": "C2/m", "property": "orbital make-up of the electronic states", "method": {"name": "r²SCAN, with Löwdin's projections of the states", "program": "our DFT code", "known_error": "In our tests on 61 crystals, our DFT code and VASP agreed within 0.05 eV on a centre and 1 point on a share nine times in ten, but another choice of orbitals often changes a share by 10 to 60% of itself, and typically moves a centre by 0.1 eV, or by 0.3 for an early metal's d and 0.7 for a metal's p."}, "notes": ["Our DFT code projects the states on free atoms' orbitals, made orthogonal by Löwdin's method, and our own script averages over energy, so counts and shares are approximate.", "A shell's centre is the mean energy of the middle 80% of its filled states, over all its element's atoms, and its marks are the means around their 10% and 90% points. Its count includes its share of the bonds, so a formally empty shell has one too.", "Energies are from the Fermi level, and states are counted down to −12 eV, or −17 for Sn 5s, Sn 5p and Si 3p. A shell may have gaps between its marks, so its centre is a mean and needn't be a level. Weight in a distant band can pull a mark far out, and the centre too.", "Densities of states are of both spins, and are converged to about 5%, except beside narrow peaks and in dips. Those at the Fermi level are averaged over about 0.1 eV, so beside a steep edge they take in its tail.", "The rest of the states lies in shells that aren't named, such as most elements' outer s, or in no orbital, as between the atoms. Most metals' empty p shells aren't projected on, so their neighbours' counts and shares take in part of that weight.", "The empty d shell of Sr is projected on for the shares, and not for the counts.", "The d shell of Sr is wide enough to take in part of the neighbours' states, so its weight at the Fermi level can be too high.", "These states are calculated without spin–orbit coupling, which would split Pt 5d and Sn 5p."], "values": {"filled_shells": {"Pt 5d": {"electrons_per_atom": 9.2, "centre_eV": -3.15, "lower_mark_eV": -5.3, "upper_mark_eV": -1.4}, "Sn 5s": {"electrons_per_atom": 1.4, "centre_eV": -8.37, "lower_mark_eV": -9.9, "upper_mark_eV": -3.5}, "Sn 5p": {"electrons_per_atom": 2.9, "centre_eV": -3.66, "lower_mark_eV": -6.6, "upper_mark_eV": -1.0}, "Si 3p": {"electrons_per_atom": 2.9, "centre_eV": -4.32, "lower_mark_eV": -7.1, "upper_mark_eV": -1.1}}, "states_at_the_fermi_level_per_eV_per_atom": 0.28, "mean_states_per_eV_per_atom_in_ranges_from_the_fermi_level": {"−1.5 to 0 eV": 0.58, "−0.3 to 0 eV": 0.26, "0 to 0.3 eV": 0.32, "0 to 1.5 eV": 0.36}, "shares_at_the_fermi_level_percent": {"Pt 5d": 42, "Sn 5p": 12, "Sr 4d": 10, "Si 3p": 9, "Sn 5s": 1, "the rest": 26}, "states_at_the_fermi_level_per_eV_per_atom_of_its_element": {"Sr 4d": 0.14, "Pt 5d": 0.2, "Sn 5s": 0.027, "Sn 5p": 0.33, "Si 3p": 0.25}}, "structure": {"cell": {"a": 12.008, "b": 5.597, "c": 8.379, "beta": 129.94}, "sites": [["Sr", "4i", 0.2525, 0, 0.7995], ["Pt", "4i", 0.2545, 0, 0.3801], ["Pt", "8j", 0.0245, 0.2499, 0.2907], ["Sn", "2a", 0, 0, 0], ["Si", "2d", 0, 0.5, 0.5]], "relaxed_in": "r²SCAN", "starting_structure": "a calculated one from the Alexandria database"}, "ground_state": {"method": "r²SCAN", "program": "our DFT code", "energy_above_hull_meV_per_atom": 84, "magnetic_order": "none"}, "notes_on_the_results": {"notes": ["Within 1.5 eV of the Fermi level the density of states, per eV and atom and averaged over about 0.1 eV, is highest (1.28) at the lower end of that range. Within 1.5 eV of the Fermi level it is lowest (0.25) at −0.15 eV."]}, "run_times": {"this_property": ["Our DFT code, r²SCAN single point with density of states, 2 runs (10 atoms, 8×8×8 k-mesh, 14×14×14 k-mesh for the density of states): 1.9 to 2.2 min each on 16 vCPUs (Intel Xeon).", "Of these, the runs added for the analysis of the shells (methods run: r²SCAN) used 35 vCPU-minutes.", "Of these, the runs added for the analysis of the Fermi level (methods run: r²SCAN) used 31 vCPU-minutes.", "A calculation may also rest on runs that weren't added for it."]}}